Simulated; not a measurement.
{"formula": "YScCu", "space_group": "Pnma", "property": "relaxed structure and formation energy", "method": {"name": "r²SCAN", "program": "dft", "known_error": "On alloys and other crystals with few anions or none in our tests, it missed measured formation enthalpies by 0.05 eV per atom and volumes by 1.5% on average. Its competing phases and elements may have used any of our builds. Put on one zero, their energies agreed within 0.13 meV per atom in nine of ten, but about one magnetic run in fifty ended in another state."}, "notes": ["A learned potential took the relaxation's first steps, and DFT finished it. No distortion of lower symmetry was looked for, except any that an order of spins or orbitals brings, so the crystal may be unstable against one.", "The hull is built from a list of measured and predicted phases of these elements, in the same method. Most of those were relaxed by a learned potential and then loosely by DFT, which in a few left the potential's cell as it was.", "In our tests the cohesive energies of 22 transition metals missed by 0.4 eV per atom on average, and a compound carries its elements' errors in proportion.", "The states at the Fermi level are averaged over about 0.1 eV.", "The formation energy is relative to hcp Y (ferromagnetic in r²SCAN, unlike the real metal; the moments lower that metal by about 40 meV per Y atom), hcp Sc (ferromagnetic in r²SCAN, unlike the real metal; the moments lower that metal by about 40 meV per Sc atom) and fcc Cu."], "caution": "Some of these results are doubtful; see the notes after them.", "structure": {"cell": {"a": 6.907, "b": 4.733, "c": 8.175}, "sites": [["Y", "4c", 0.0285, 0.25, 0.1732], ["Sc", "4c", 0.1347, 0.25, 0.5812], ["Cu", "4c", 0.2602, 0.25, 0.895]], "relaxed_in": "r²SCAN", "before_relaxation": {"source": "a guess, made by putting other elements into another crystal's structure, and relaxing or resizing it with learned potentials", "space_group": "Pnma", "cell": {"a": 7.067, "b": 4.647, "c": 8.108}, "sites": [["Y", "4c", 0.0252, 0.25, 0.1739], ["Sc", "4c", 0.1424, 0.25, 0.5803], ["Cu", "4c", 0.27, 0.25, 0.9]]}}, "values": {"formation_energy_eV_per_atom": -0.183, "energy_above_hull_meV_per_atom": 0, "cohesive_energy_eV_per_atom": 4.2, "band_gap_eV": 0.0, "states_at_fermi_level_per_eV_per_atom": 0.66, "unenhanced_sommerfeld_coefficient_mJ_per_K2_per_mol_of_atoms": 1.56, "density_g_per_cm3": 4.91, "volume_Å3_per_atom": 22.27, "magnetic_order": "none", "dimensions_of_bonding": 3, "is_polar": false, "nearest_neighbours_Å": {"Sc–Cu": 2.59, "Y–Cu": 2.78}, "neighbours": {"Y": "5 Cu (1 at 2.78, 2 at 3.14 and 2 at 3.32 Å), 6 Sc (2 at 3.30, 2 at 3.40 and 2 at 3.42 Å) and 4 Y (2 at 3.67 and 2 at 3.71 Å)", "Sc": "4 Cu (1 at 2.59, 1 at 2.71 and 2 at 2.91 Å), 2 Sc at 3.29 Å and 6 Y (2 at 3.30, 2 at 3.40 and 2 at 3.42 Å) [distorted cuboctahedron]", "Cu": "4 Sc (1 at 2.59, 1 at 2.71 and 2 at 2.91 Å) and 5 Y (1 at 2.78, 2 at 3.14 and 2 at 3.32 Å)"}, "lowest_mixture_of_other_formulas": [{"formula": "Sc2Cu", "space_group": "Pnma", "share_of_atoms": 0.5, "formation_energy_eV_per_atom": -0.205, "structure_is_by_analogy": true}, {"formula": "YCu", "space_group": "Pnma", "share_of_atoms": 0.333, "formation_energy_eV_per_atom": -0.242, "structure_is_from": "the Materials Project"}, {"formula": "Y", "share_of_atoms": 0.167}], "energy_above_that_mixture_meV_per_atom": 0}, "notes_on_the_results": {"notes": ["Learned potentials relaxed some other structures of this formula and put them higher, and DFT didn't calculate them, so one may still be lower. The nearest is in space group P-62m, and is estimated to lie about 25 meV per atom higher.", "The relaxed crystal is itself among the listed phases, one built by analogy with a form of YCuGa.", "No lower state came from starting with parallel or opposed spins."]}, "run_times": {"relaxation_and_ground_state": ["The learned potential PET-MAD, first guess at the structure, which DFT may not use (12 atoms): 10 s on 4 vCPUs (Intel Xeon).", "r²SCAN single point, 9 runs (12 atoms): from 14 s (120 k-points, light settings) to 53 s (120 k-points, spin-polarised, light settings) on 4 vCPUs (AMD EPYC), summing to 4.3 min.", "r²SCAN single point, 3 runs (spin-polarised, light settings): from 14 s (12 atoms, 120 k-points) to 43 s (24 atoms, 72 k-points) on 16 vCPUs (AMD EPYC), summing to 95 s.", "r²SCAN relaxation (12 atoms, 144 k-points, 7 steps): 14 s on 16 vCPUs (AMD EPYC).", "r²SCAN single point with band energies (12 atoms, 168 k-points, bands at 170 k-points): 14 s on 16 vCPUs (AMD EPYC).", "Together these used 51 vCPU-minutes."]}}